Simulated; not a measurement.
{"material": "amorphous Si₅₇Ca₂₇Ge₁₆ oxide", "family": "silicate glasses and oxynitrides", "design": {"base": "Si", "second": "Ca", "second_percent": 27, "third": "Ge", "third_percent": 16, "fourth": null, "fourth_percent": 0, "nitrogen": 0}, "nominal_atomic_percent": {"Ca": 9.89, "Ge": 5.86, "O": 63.37, "Si": 20.88}, "method": "One cell of this glass, which learned potentials quenched from the melt and DFT then relaxed. One cell's values scatter about the glass's. Springs kept the hot anions from pairing. So fast a quench leaves more disorder than a real glass has, and the composition may really crystallise or unmix. VASP then calculated the cells in r²SCAN+rVV10 at one k-point, without spin. A cell counts as relaxed if no force is over 0.15 eV/Å. A learned potential proposes how the ions follow a strain or a field, and directions in which it slides are pinned. That can leave one cell's modulus a fifth too high. The moduli are Voigt's averages, an upper bound. Neighbours are counted within 1.32 times the cation's usual distance to its three nearest anions, and their means are over the cations. The mean bond length averages each kind of bond's median. The formation energy is from the elements' crystals and molecules, whose runs had their own cutoff and k-meshes, with no correction. The electrons' responses are plain r²SCAN's. The spectrum is of independent electrons on a finer mesh, with the empty bands raised by HSE06's shift. Tauc's line is fitted where α is 30,000 to 200,000 per cm, and no gap is given where it ends well below the cells' lowest transitions. The index is at 633 nm, from ε∞ in a finite field, with that spectrum's dispersion.", "check_against_measurements": {"summary": "Against measurements on dense films and bulk glasses of oxides and oxynitrides, this method's mean error, and its root-mean-square error in a change, were: density 1% low and 5% (45 cases); Young's modulus 18% low and 21% (29 cases); index 1% high and 3% (34 cases); dielectric constant κ 3% low and 37% (76 cases); Tauc gap 13% low and 23% (31 cases, and 1 with no value). Over amorphous materials of all sorts, they were 1% high and 2% for 50 bond lengths, and 1% high and 13% for 53 coordination numbers. No formation energy or thermal conductivity was compared.", "properties": {"density": {"bar": "met", "least_change_taken_as_resolved": "12%"}, "Young's modulus": {"bar": "missed, with an error in a change of 21% (23% among films), against a bar of 11% and 64% for predicting no change", "least_change_taken_as_resolved": "26%"}, "refractive index": {"bar": "missed, with an error in a change of 4.1% among films, against a bar of 3.5% and 19% for predicting no change", "least_change_taken_as_resolved": "7%"}, "dielectric constant κ": {"bar": "missed, with an error in a change of 37% (45% among films), against a bar of 15% and 90% for predicting no change", "least_change_taken_as_resolved": "45%"}, "Tauc gap": {"bar": "missed, with an error in a change of 23%, against a bar of 9% and 39% for predicting no change", "least_change_taken_as_resolved": "26%"}, "mean bond length": {"bar": "missed, with an error in a change of 2.7% among films, against a bar of 2% and 22% for predicting no change", "least_change_taken_as_resolved": "4%"}, "mean coordination number": {"bar": "missed, with an error in a change of 13% (15% among films), against a bar of 10% and 69% for predicting no change", "least_change_taken_as_resolved": "17%"}}}, "atoms_in_the_cell": {"Ca": 10, "Ge": 6, "O": 64, "Si": 21}, "density_g_per_cm3": 2.936, "youngs_modulus_gpa": 63.573, "mean_coordination": 4.568, "mean_bond_length_angstrom": 1.922, "formation_energy_ev_per_atom": -2.866, "bulk_modulus_gpa": 50.96, "shear_modulus_gpa": 24.601, "failures": [], "structure_from_the_learned_potential": {"cubic_cell_side_angstrom": 11.171, "positions_angstrom": {"Ca": [[6.034, 4.645, 10.165], [7.639, 5.569, 6.186], [7.853, 9.147, 6.234], [1.882, 3.08, 4.958], [4.811, 0.048, 5.394], [6.2, 2.966, 7.004], [3.831, 7.032, 1.777], [5.091, 8.721, 9.718], [5.377, 4.019, 3.262], [7.873, 2.107, 0.965]], "Ge": [[9.847, 6.877, 8.53], [0.401, 9.137, 0.951], [10.6, 0.324, 6.463], [0.259, 0.828, 11.01], [2.11, 9.8, 7.214], [3.88, 1.114, 2.721]], "O": [[0.878, 9.83, 3.883], [9.67, 4.218, 1.615], [9.793, 4.202, 6.763], [0.113, 5.93, 2.838], [10.36, 7.855, 4.373], [4.159, 0.487, 1.065], [7.564, 0.977, 9.091], [6.958, 10.818, 4.652], [1.889, 4.672, 0.707], [9.996, 10.125, 5.525], [2.81, 8.055, 3.898], [2.356, 4.686, 9.266], [7.873, 3.178, 5.434], [2.347, 2.425, 7.903], [10.342, 8.187, 1.723], [2.474, 8.665, 8.606], [7.047, 8.405, 2.67], [3.265, 2.719, 1.934], [9.869, 5.219, 9.169], [0.933, 8.692, 6.31], [5.455, 4.652, 5.642], [8.248, 1.389, 2.932], [3.283, 4.761, 4.161], [5.374, 11.129, 9.948], [6.527, 6.976, 9.685], [1.129, 0.107, 6.66], [7.459, 8.865, 0.137], [5.602, 1.444, 3.261], [3.433, 1.672, 10.069], [8.771, 6.295, 2.836], [10.399, 1.863, 5.678], [10.176, 4.0, 4.277], [2.916, 4.478, 6.647], [7.292, 7.327, 5.044], [1.96, 8.798, 1.692], [3.872, 6.787, 5.981], [0.398, 7.131, 8.508], [5.624, 0.899, 7.334], [9.691, 0.088, 7.934], [5.454, 6.369, 3.202], [4.707, 3.81, 8.482], [0.271, 10.866, 1.158], [9.697, 0.863, 10.615], [3.13, 11.032, 8.092], [8.98, 7.187, 7.099], [3.457, 9.446, 6.101], [6.739, 10.777, 1.832], [5.22, 8.654, 4.553], [3.303, 1.595, 4.355], [2.155, 6.935, 10.574], [3.42, 10.537, 3.219], [0.931, 2.281, 0.461], [0.536, 8.944, 10.417], [0.878, 3.415, 2.743], [7.599, 4.222, 8.273], [8.162, 6.156, 0.313], [5.842, 2.354, 11.106], [9.167, 7.867, 9.789], [9.668, 2.597, 8.792], [4.216, 5.539, 0.007], [6.562, 9.729, 8.111], [1.063, 0.598, 9.491], [7.099, 4.261, 1.73], [5.021, 8.726, 0.918]], "Si": [[2.502, 1.12, 8.875], [7.012, 0.456, 3.266], [0.01, 9.075, 5.047], [3.939, 5.203, 5.551], [2.283, 9.434, 3.17], [8.334, 5.254, 1.632], [2.717, 5.388, 10.666], [7.792, 7.462, 10.54], [9.153, 1.101, 9.078], [3.165, 3.842, 8.141], [1.834, 3.22, 1.413], [1.374, 7.883, 9.508], [3.825, 8.162, 5.178], [9.195, 4.061, 8.292], [6.476, 9.226, 1.398], [9.444, 3.2, 5.489], [6.299, 7.581, 3.836], [4.764, 1.194, 10.908], [10.172, 7.123, 2.946], [10.751, 4.389, 2.83], [6.266, 0.071, 8.543]]}}, "structure_relaxed_by_dft": {"cubic_cell_side_angstrom": 11.149, "positions_angstrom": {"Ca": [[6.022, 4.645, 10.154], [7.62, 5.555, 6.177], [7.847, 9.129, 6.224], [1.885, 3.054, 4.971], [4.844, 0.036, 5.36], [6.176, 2.954, 7.019], [3.835, 7.028, 1.771], [5.048, 8.713, 9.698], [5.388, 4.001, 3.288], [7.867, 2.089, 0.977]], "Ge": [[9.845, 6.843, 8.508], [0.391, 9.119, 0.939], [10.597, 0.327, 6.45], [0.228, 0.836, 11.0], [2.117, 9.788, 7.208], [3.908, 1.123, 2.729]], "O": [[0.869, 9.807, 3.863], [9.659, 4.223, 1.573], [9.749, 4.184, 6.731], [0.108, 5.913, 2.84], [10.332, 7.834, 4.367], [4.213, 0.482, 1.082], [7.532, 0.965, 9.012], [6.988, 10.786, 4.646], [1.879, 4.666, 0.735], [9.973, 10.116, 5.504], [2.82, 8.044, 3.881], [2.333, 4.687, 9.262], [7.815, 3.128, 5.439], [2.334, 2.423, 7.903], [10.312, 8.158, 1.707], [2.493, 8.626, 8.587], [7.063, 8.406, 2.657], [3.248, 2.695, 1.932], [9.876, 5.182, 9.155], [0.93, 8.689, 6.302], [5.442, 4.641, 5.642], [8.301, 1.407, 2.95], [3.275, 4.75, 4.145], [5.361, 11.105, 9.92], [6.497, 6.983, 9.644], [1.152, 0.127, 6.634], [7.458, 8.864, 0.121], [5.647, 1.451, 3.257], [3.415, 1.67, 10.084], [8.736, 6.277, 2.826], [10.377, 1.861, 5.651], [10.071, 3.996, 4.237], [2.902, 4.476, 6.639], [7.303, 7.31, 5.027], [1.962, 8.79, 1.674], [3.874, 6.782, 5.97], [0.415, 7.103, 8.48], [5.566, 0.896, 7.305], [9.693, 0.064, 7.926], [5.462, 6.365, 3.184], [4.69, 3.814, 8.482], [0.24, 10.847, 1.171], [9.636, 0.853, 10.603], [3.119, 10.998, 8.127], [8.97, 7.16, 7.08], [3.461, 9.444, 6.084], [6.79, 10.784, 1.825], [5.231, 8.644, 4.541], [3.362, 1.627, 4.373], [2.127, 6.93, 10.586], [3.405, 10.536, 3.222], [0.884, 2.296, 0.476], [0.536, 8.953, 10.376], [0.863, 3.395, 2.767], [7.581, 4.221, 8.275], [8.092, 6.134, 0.302], [5.859, 2.354, 11.052], [9.165, 7.825, 9.779], [9.643, 2.572, 8.763], [4.204, 5.544, 0.004], [6.514, 9.693, 8.07], [1.031, 0.616, 9.476], [7.09, 4.223, 1.749], [5.027, 8.732, 0.927]], "Si": [[2.487, 1.121, 8.881], [7.061, 0.47, 3.274], [0.003, 9.057, 5.035], [3.925, 5.196, 5.542], [2.279, 9.423, 3.157], [8.307, 5.237, 1.619], [2.694, 5.384, 10.665], [7.767, 7.453, 10.505], [9.122, 1.08, 9.054], [3.143, 3.844, 8.136], [1.816, 3.209, 1.431], [1.375, 7.868, 9.488], [3.831, 8.157, 5.166], [9.179, 4.041, 8.271], [6.492, 9.238, 1.39], [9.391, 3.175, 5.458], [6.313, 7.576, 3.818], [4.77, 1.193, 10.887], [10.141, 7.105, 2.94], [10.715, 4.375, 2.818], [6.225, 0.061, 8.5]]}}, "run_times": ["melt and quench on the learned potential PET-MAD-S 1.6 (with VASP's single points, to correct its pressure), 6 runs (101 atoms): 4,548 to 9,800 s each on 4 vCPUs (AMD EPYC, Intel Xeon).", "r²SCAN+rVV10 relaxation in VASP, 6 runs (101 atoms): 623 to 1,255 s each on 16 vCPUs (AMD EPYC, Intel Xeon).", "r²SCAN response to a field in VASP, 4 runs (101 atoms): 2,033 to 2,480 s each on 16 vCPUs (AMD EPYC).", "r²SCAN response to a field in VASP (again, by damped steps, as the Born charges had missed their sum rule), 3 runs (101 atoms): 1,984 to 3,430 s each on 16 vCPUs (AMD EPYC).", "r²SCAN+rVV10 force constants in VASP, 4 runs (101 atoms): 878 to 1,350 s each on 16 vCPUs (AMD EPYC, Intel Xeon).", "r²SCAN+rVV10 elastic constants in VASP, 6 runs (101 atoms): 1,693 to 2,226 s each on 16 vCPUs (AMD EPYC, Intel Xeon).", "HSE06 levels in VASP, 4 runs (101 atoms): 174 to 277 s each on 16 vCPUs (AMD EPYC, Intel Xeon).", "r²SCAN optical spectrum in VASP, 4 runs (101 atoms): 584 to 1,038 s each on 16 vCPUs (AMD EPYC, Intel Xeon)."]}